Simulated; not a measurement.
{"formula": "CoRhMnAl", "space_group": "Fm-3m", "property": "random alloy", "of": {"alloy": "(Co1-xRhx)2MnAl", "x": 0.5}, "method": {"name": "r²SCAN on a special quasirandom cell of 64 atoms, at 0 K and without the entropy of mixing", "program": "The DFT code, and icet 4.0 for the arrangement", "known_error": "We have no test on such alloys, and in our tests on eight alloys of two metals, the mixing energy missed the measured or fitted one by 17 meV per atom on average, and by 48 in Cu–Au."}, "notes": ["In our tests on small cells of metals, the k-points left errors of up to 4 meV per atom in the mixing energy. That couldn't be checked here, and the error may be larger.", "In our tests on metals, r²SCAN made strong magnets' moments 14% too large on average, and gave moments to many that have no magnetic order, which can also shift a mixing energy.", "The distances are means over each shared site's 8 nearest atoms.", "r²SCAN puts the magnetic metals Cr, Fe and Co too low in energy beside many of their compounds, so one that has been made can seem unstable, most of all where that element is among its competing phases. In our tests, the formation energies of CoSb, Co₂P, Zr₂Co, HfCo₂, FeGe, FeSi and Cr₃Si lay about 0.1 to 0.2 eV per atom above measured ones, but those of Pt's alloys with Cr or Fe (CrPt₃, FePt, FePt₃ and Fe₃Pt) lay about as far below."], "values": {"mixing_energy_meV_per_atom": 17.1, "interaction_parameter_eV_per_shared_site": 0.137, "formation_energy_eV_per_atom": -0.584, "net_spin_moment_μB_per_atom": 1.1, "mean_sizes_of_spin_moments_in_atomic_spheres_μB": {"Co": 1.18, "Rh": 0.19, "Mn": 3.33, "Al": 0.08}, "density_g_per_cm3": 8.04, "volume_Å3_per_atom": 12.59, "volume_above_vegards_law_percent": 1.3, "mean_nearest_neighbour_distances_Å": {"Co–Mn": 2.5, "Co–Al": 2.52, "Rh–Mn": 2.57, "Rh–Al": 2.56}}, "structure": {"cell": {"a": 5.862}, "sites": [[{"Co": 0.5, "Rh": 0.5}, "8c", 0.25, 0.25, 0.25], ["Mn", "4a", 0, 0, 0], ["Al", "4b", 0.5, 0.5, 0.5]], "relaxed_in": "r²SCAN", "starting_structure": "one between the relaxed Co2MnAl and Rh2MnAl, both begun in the structure of Co2MnAl, which is a calculated one from the Materials Project"}, "ground_state": {"method": "r²SCAN", "program": "dft", "energy_above_hull_meV_per_atom": 94}, "notes_on_the_results": {"notes": ["Among measured and predicted phases the hull is of RhAl (Pm-3m), MnCo2 (Cmmm) and Mn2Co (I4/mmm), and lies 77 meV per atom below the end members in this structure, from which the mixing energy is taken.", "The cell's spins were started in the ferromagnetic order that was found for Co2MnAl. Another cell, which was started in Rh2MnAl's order, gave a mixing energy of 27.6 meV per atom, at x = 0.5. No other start was tried, so a lower state may exist, and a real alloy's spins may be disordered. The mixing energy is taken from each end member's own lowest state, which for Rh2MnAl is antiferromagnetic.", "The structure is the supercell's average, in Co2MnAl's symmetry, and the atoms lie up to 0.16 Å from its sites. A learned potential took the relaxation's first steps, and DFT finished it.", "The formation energy is relative to ferromagnetic fcc Co (lower in r²SCAN than its usual form), fcc Rh, antiferromagnetic δ-Mn (lower in r²SCAN than its usual form) and fcc Al."]}, "run_times": {"this_property": ["r²SCAN single point, 8 runs: from 4 s (4 atoms, 6×6×6 k-mesh, spin-polarised) to 14 s (8 atoms, 864 k-points, spin-polarised) on 4 vCPUs (AMD EPYC), summing to 64 s.", "r²SCAN single point, 2 runs (16 atoms, spin-polarised): 10 s (256 k-points, light settings) and 14 s (490 k-points) on 16 vCPUs (AMD EPYC).", "r²SCAN relaxation (4 atoms, 1,024 k-points, spin-polarised, 5 steps): 9 s on 4 vCPUs (AMD EPYC).", "r²SCAN relaxation, 5 runs (spin-polarised): from 7 s (8 atoms, 500 k-points, 6 steps) to 14 s (16 atoms, 210 k-points, 6 steps) on 16 vCPUs (AMD EPYC), summing to 50 s.", "r²SCAN single point, 3 runs (spin-polarised, light settings): from 12 s (4 atoms, 1,024 k-points) to 1.7 min (8 atoms, 512 k-points) on 4 vCPUs (AMD EPYC), summing to 2.3 min.", "r²SCAN single point with band energies, 2 runs (4 atoms, 17×17×17 k-mesh, spin-polarised): 11 s (bands at 5 k-points) and 14 s (bands at 145 k-points) on 4 vCPUs (AMD EPYC).", "The learned potential PET-OMat, first guess at the structure, which DFT may not use (4 atoms): 8 s on 4 vCPUs (Intel Xeon).", "r²SCAN single point, 7 runs (spin-polarised): from 4 s (4 atoms, 9×9×9 k-mesh, light settings) to 11 s (8 atoms, 512 k-points, light settings) on 4 vCPUs (AMD EPYC), summing to 46 s.", "r²SCAN single point, 6 runs (spin-polarised): from 11 s (16 atoms, 256 k-points, light settings) to 7.7 min (64 atoms, 5×5×5 k-mesh) on 16 vCPUs (AMD EPYC), summing to 15 min.", "r²SCAN relaxation (4 atoms, 9×9×9 k-mesh, spin-polarised, 5 steps): 7 s on 4 vCPUs (AMD EPYC).", "r²SCAN relaxation, 4 runs (spin-polarised): from 7 s (8 atoms, 392 k-points, 5 steps) to 7.6 min (64 atoms, 48 k-points, 5 steps) on 16 vCPUs (AMD EPYC), summing to 15 min.", "r²SCAN single point with band energies (8 atoms, 2,048 k-points, bands at 213 k-points, spin-polarised): 20 s on 16 vCPUs (AMD EPYC).", "The learned potential PET-OMat, relaxations of the shaken end members, with the choice of their supercell, 2 runs (64 atoms): 19 s each on 4 vCPUs (Intel Xeon).", "icet and the learned potential PET-OMat, search for a special quasirandom structure, and its relaxation to start DFT from, 2 runs (64 atoms): 19 to 21 s each on 4 vCPUs (Intel Xeon).", "Together these used 8.9 vCPU-hours.", "Its runs, timed or not, include those on its pure end members."]}}